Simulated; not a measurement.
{"formula": "ScZnGa5", "space_group": "P4/mmm", "property": "orbital make-up of the electronic states", "method": {"name": "r²SCAN, with Löwdin's projections of the states", "program": "our DFT code", "known_error": "In our tests on 61 crystals, our DFT code and VASP agreed within 0.05 eV on a centre and 1 point on a share nine times in ten, but another choice of orbitals often changes a share by 10 to 60% of itself, and typically moves a centre by 0.1 eV, or by 0.3 for an early metal's d and 0.7 for a metal's p."}, "notes": ["Our DFT code projects the states on free atoms' orbitals, made orthogonal by Löwdin's method, and our own script averages over energy, so counts and shares are approximate.", "A shell's centre is the mean energy of the middle 80% of its filled states, over all its element's atoms, and its marks are the means around their 10% and 90% points. Its count includes its share of the bonds, so a formally empty shell has one too.", "In our tests against measurement (in arXiv:1505.05245 and arXiv:2007.11150), r²SCAN put the d states of Zn and Cd 1.6 to 3.2 eV too high.", "Energies are from the Fermi level, and states are counted down to −17 eV. A shell may have gaps between its marks, so its centre is a mean and needn't be a level. Weight in a distant band can pull a mark far out, and the centre too.", "Densities of states are of both spins, and are converged to about 5%, except beside narrow peaks and in dips. Those at the Fermi level are averaged over about 0.1 eV, so beside a steep edge they take in its tail.", "The rest of the states lies in shells that aren't named, such as most elements' outer s, or in no orbital, as between the atoms. Most metals' empty p shells aren't projected on, so their neighbours' counts and shares take in part of that weight.", "The d shell of Sc is wide enough to take in part of the neighbours' states, so its weight in the filled states and at the Fermi level can be too high."], "values": {"filled_shells": {"Sc 3d": {"electrons_per_atom": 2.1, "centre_eV": -2.55, "lower_mark_eV": -6.5, "upper_mark_eV": -0.4}, "Zn 3d": {"electrons_per_atom": 9.9, "centre_eV": -8.4, "lower_mark_eV": -8.7, "upper_mark_eV": -8.0}, "Ga 4s": {"electrons_per_atom": 1.2, "centre_eV": -6.37, "lower_mark_eV": -10.1, "upper_mark_eV": -1.5}, "Ga 4p": {"electrons_per_atom": 2.1, "centre_eV": -4.04, "lower_mark_eV": -8.9, "upper_mark_eV": -0.9}}, "states_at_the_fermi_level_per_eV_per_atom": 0.26, "mean_states_per_eV_per_atom_in_ranges_from_the_fermi_level": {"−1.5 to 0 eV": 0.32, "−0.3 to 0 eV": 0.32, "0 to 0.3 eV": 0.36, "0 to 1.5 eV": 0.45}, "shares_at_the_fermi_level_percent": {"Ga 4p": 51, "Ga 4s": 23, "Sc 3d": 21, "Zn 3d": 1, "the rest": 5}, "states_at_the_fermi_level_per_eV_per_atom_of_its_element": {"Sc 3d": 0.38, "Zn 3d": 0.016, "Ga 4s": 0.082, "Ga 4p": 0.18}}, "structure": {"cell": {"a": 4.291, "c": 6.682}, "sites": [["Sc", "1a", 0, 0, 0], ["Zn", "1b", 0, 0, 0.5], ["Ga", "1c", 0.5, 0.5, 0], ["Ga", "4i", 0, 0.5, 0.2888]], "relaxed_in": "r²SCAN", "starting_structure": "a calculated one from the Alexandria database"}, "ground_state": {"method": "r²SCAN", "program": "our DFT code", "energy_above_hull_meV_per_atom": 89, "magnetic_order": "none"}, "notes_on_the_results": {"notes": ["Within 1.5 eV of the Fermi level the density of states, per eV and atom and averaged over about 0.1 eV, is highest (0.67) at the upper end of that range. Within 1.5 eV of the Fermi level it is lowest (0.26) at the Fermi level."]}, "run_times": {"this_property": ["Our DFT code, r²SCAN single point with density of states (7 atoms, 384 k-points, 2,250-point k-mesh for the density of states): 52 s on 4 vCPUs (Intel Xeon)."]}}